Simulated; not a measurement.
{"formula": "Sc3Pt3Al8", "space_group": "C2/m", "property": "electric field gradients and quadrupole couplings", "method": {"name": "r²SCAN", "program": "dft", "known_error": "These runs use's own PAW data, which differ from the ground state's."}, "notes": ["The gradients are for atoms at rest. Vzz is the tensor's principal value of largest size. A coupling is the size of eQVzz/h, for the isotope's tabulated quadrupole moment Q (Stone, IAEA, INDC(NDS)-0833, 2021). A site's number counts its element's sites in the structure's order.", "Spin–orbit coupling is left out, which can move the gradients at and beside Pt. In our tests it moved some heavy elements' by next to nothing, and Bi's in Bi₂Se₃ by over half."], "structure": {"cell": {"a": 14.98, "b": 4.252, "c": 9.404, "beta": 127.99}, "sites": [["Sc", "2a", 0, 0, 0], ["Sc", "4i", 0.2808, 0, 0.284], ["Pt", "2c", 0, 0, 0.5], ["Pt", "4i", 0.364, 0, 0.0031], ["Al", "4i", 0.1456, 0, 0.4359], ["Al", "4i", 0.1548, 0, 0.8701], ["Al", "4i", 0.3615, 0, 0.7372], ["Al", "4i", 0.4967, 0, 0.341]], "relaxed_in": "r²SCAN", "starting_structure": "a calculated one from the Alexandria database"}, "values": {"sites": {"Sc1": {"Vzz_1e21_V_per_m2": 3.83, "asymmetry": 0.42, "isotope": "45Sc", "quadrupole_coupling_size_MHz": 20.4, "highest_NQR_line_MHz": 4.29}, "Sc2": {"Vzz_1e21_V_per_m2": 1.15, "asymmetry": 0.58, "isotope": "45Sc", "quadrupole_coupling_size_MHz": 6.11, "highest_NQR_line_MHz": 1.26}, "Pt1": {"Vzz_1e21_V_per_m2": 6.27, "asymmetry": 0.55, "Vzz_axis": "at 76° to its shortest bond (to Al)"}, "Pt2": {"Vzz_1e21_V_per_m2": 18.8, "asymmetry": 0.47, "Vzz_axis": "towards a neighbouring Al"}, "Al1": {"Vzz_1e21_V_per_m2": -1.84, "asymmetry": 0.15, "isotope": "27Al", "quadrupole_coupling_size_MHz": 6.53, "highest_NQR_line_MHz": 1.95}, "Al2": {"Vzz_1e21_V_per_m2": 1.77, "asymmetry": 0.21, "isotope": "27Al", "quadrupole_coupling_size_MHz": 6.26, "highest_NQR_line_MHz": 1.86}, "Al3": {"Vzz_1e21_V_per_m2": 1.47, "asymmetry": 0.71, "isotope": "27Al", "quadrupole_coupling_size_MHz": 5.21, "highest_NQR_line_MHz": 1.45}, "Al4": {"Vzz_1e21_V_per_m2": -1.02, "asymmetry": 0.44, "isotope": "27Al", "quadrupole_coupling_size_MHz": 3.62, "highest_NQR_line_MHz": 1.05}}}, "ground_state": {"method": "r²SCAN", "program": "dft", "energy_above_hull_meV_per_atom": 71, "magnetic_order": "none"}, "notes_on_the_results": {"notes": ["By Löwdin's projections in the DFT code, Pt1's d orbitals hold 9.02 electrons, and dxy + dx²−y² − (dxz + dyz)/2 − dz² is −0.03, with z along the axis of Vzz; Pt2's d orbitals hold 9.03 electrons, and dxy + dx²−y² − (dxz + dyz)/2 − dz² is −0.02, with z along the axis of Vzz. These counts move charge from anions to cations, so they compare only between sites with like neighbours, and to about 0.03 electron. A positive imbalance makes Vzz more positive, but uneven p orbitals, which aren't counted, often outweigh it.", "The gradient at Pt1 and Pt2 is what is left of large parts that cancel.", "At Sc1, Sc2, Al1, Al2, Al3 and Al4, a coarser mesh of k-points may change the gradient by up to a quarter, or by 0.04 × 10²¹ V/m² where it is small.", "We haven't compared a gradient at Pt1 and Pt2 with measurement, so the known error doesn't cover it."]}, "run_times": {"this_property": ["r²SCAN single point with electric field gradients (14 atoms, 882 k-points): 2.2 min on 4 vCPUs (Intel Xeon).", "r²SCAN single point with electric field gradients on a coarser k-mesh as a check (14 atoms, 432 k-points): 99 s on 4 vCPUs (Intel Xeon).", "r²SCAN single point (14 atoms, 432 k-points): 17 s on 16 vCPUs (AMD EPYC).", "Together these used 20 vCPU-minutes."]}}